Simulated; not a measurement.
{"formula": "K6CdBr8", "space_group": "Fm-3m", "property": "spin–orbit splittings at the band edges", "method": {"name": "r²SCAN with spin–orbit coupling", "program": "dft", "known_error": "In our tests on 11 semiconductors with no atom heavier than tellurium, r²SCAN's split-off energies were typically 5% under the measured ones (in Carrier and Wei, arXiv:cond-mat/0403409), while its gaps are usually too narrow, and its spin splittings have had only one test against measurement (Sakano et al., arXiv:1205.3005)."}, "notes": ["The bands, and so the gap, were made self-consistent with spin–orbit coupling, with no atom moved.", "The crystal has an inversion, which with time reversal keeps every level twofold, so no band's spins are split.", "The remaining notes are on the crystal's structure and ground state.", "The gap of a halide in r²SCAN+rVV10 is typically 25 to 35% too narrow, by our tests."], "structure": {"cell": {"a": 12.948}, "sites": [["K", "24d", 0, 0.25, 0.25], ["Cd", "4a", 0, 0, 0], ["Br", "8c", 0.25, 0.25, 0.25], ["Br", "24e", 0.2177, 0, 0]], "relaxed_in": "r²SCAN+rVV10", "starting_structure": "a calculated one, made by putting other elements into a structure from the Materials Project or the Crystallography Open Database and relaxing it with the learned potential PET-OMat"}, "values": {"r²SCAN_gap_without_the_coupling_eV": 4.07, "r²SCAN_gap_with_the_coupling_eV": 4.01, "valence_top_at": "X", "conduction_bottom_at": "Γ", "valence_spin_splitting_meV": 0, "valence_spin_splitting_coefficient_α_eV_Å": 0, "conduction_spin_splitting_meV": 0, "conduction_spin_splitting_coefficient_α_eV_Å": 0}, "ground_state": {"method": "r²SCAN+rVV10", "program": "dft", "energy_above_hull_meV_per_atom": 18, "magnetic_order": "none"}, "notes_on_the_results": {"notes": ["Without the coupling, neither edge is a threefold level that lies clear of the other bands, so no split-off energy is given."]}, "run_times": {"this_property": ["r²SCAN single point, 2 runs (15 atoms): 7 s (4×4×4 k-mesh) and 9 s (16 k-points) on 4 vCPUs (Intel Xeon).", "r²SCAN single point with band energies, 2 runs (15 atoms, 16 k-points): 7 s (bands at 11 k-points) and 13 s (bands at 22 k-points) on 4 vCPUs (Intel Xeon 6975P-C).", "r²SCAN+SOC single point with band energies (15 atoms, 16 k-points, with a search for the band edges over many further k-points): 8 s on 16 vCPUs (Intel Xeon).", "Together these used 4.5 vCPU-minutes."]}}